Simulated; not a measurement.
{"formula": "Tl2Mn2O7", "space_group": "Fd-3m", "property": "phonon spectrum", "method": {"name": "harmonic phonons by finite displacements in r²SCAN+U", "program": "The DFT code for the forces and phonopy 4.13 for the interpolation, with our own scripts for the force constants and sums", "known_error": "In our tests of r²SCAN on magnetic insulators, mostly with a U, the highest optical frequency at Γ, without any longitudinal shift, was typically 1% from the measured one and at worst 35% (17 crystals), and the entropy, which lacks the spins' part, up to 22% too low (4)."}, "notes": ["The force constants are from frozen waves at 3 distinct wavevectors, on a superlattice that is at least 14 Å across.", "The sums over the modes are given whether or not the crystal survives to each temperature, and leave out anharmonicity, thermal expansion and the spins' part.", "An instability between the calculated wavevectors could be missed, as could a weak one to a uniform strain.", "The Debye temperature is that of a Debye spectrum with the same mean frequency, and can lie far from the usual one, which rests on the sound waves.", "The dispersion's lines are in the reciprocal axes of the conventional cell, and run from Γ up to the wave that doubles the primitive cell. A point with * is interpolated, which is least sure for the lowest branches, and can make a real mode imaginary. Without the LO–TO splitting, its longitudinal modes may be too low at ζ = 0, and any interpolated point is less sure.", "The vibrations are calculated without spin–orbit coupling, which can shift them with such heavy atoms.", "The remaining notes are on the crystal's structure and ground state.", "In our tests on oxides, the gap in r²SCAN with a U missed measured ones by 0.5 eV on average, and was about as often too wide as too narrow.", "r²SCAN+U can choose the wrong magnetic order, or give one to a crystal that really has none."], "caution": "Some of these results are doubtful; see the notes after them.", "structure": {"origin_choice": 2, "cell": {"a": 9.92}, "sites": [["Tl", "16c", 0, 0, 0], ["Mn", "16d", 0.5, 0.5, 0.5], ["O", "8a", 0.125, 0.125, 0.125], ["O", "48f", 0.4247, 0.125, 0.125]], "relaxed_in": "r²SCAN+U (U = 1.7 eV on Mn)", "starting_structure": "a calculated one from the Materials Project"}, "values": {"has_imaginary_modes": false, "highest_frequency_cm-1": 725, "optical_frequencies_at_gamma_cm-1": [39, 39, 39, 74, 74, 97, 97, 97, 121, 121, 121, 221, 228, 228, 228, 240, 240, 240, 270, 270, 276, 276, 276, 289, 289, 289, 328, 329, 329, 336, 336, 336, 359, 359, 359, 386, 386, 386, 438, 438, 438, 483, 485, 497, 497, 497, 504, 504, 510, 510, 510, 557, 557, 557, 578, 578, 578, 616, 616, 616, 701, 701, 701], "frequencies_at_zone_boundary_cm-1": {"L": [41, 56, 56, 59, 59, 79, 79, 99, 100, 100, 133, 133, 133, 168, 189, 189, 192, 204, 223, 223, 245, 245, 248, 289, 289, 290, 290, 294, 298, 299, 315, 315, 326, 359, 359, 371, 390, 390, 417, 417, 429, 433, 433, 440, 440, 457, 462, 494, 508, 512, 512, 520, 520, 531, 531, 533, 578, 598, 598, 609, 609, 615, 641, 710, 710, 716], "X": [51, 51, 64, 64, 67, 67, 79, 79, 99, 99, 120, 120, 168, 168, 196, 196, 198, 198, 225, 225, 247, 247, 259, 259, 262, 262, 274, 274, 328, 328, 336, 336, 346, 346, 371, 371, 391, 391, 407, 407, 419, 419, 434, 434, 466, 466, 468, 468, 510, 510, 511, 511, 524, 524, 535, 535, 594, 594, 595, 595, 615, 615, 680, 680, 721, 721]}, "dispersion_cm-1": {"(ζ, 0, 0)": {"ζ = 0": [0, 0, 0, 39, 39, 39, 74, 74, 97, 97, 97, 121, 121, 121, 221, 228, 228, 228, 240, 240, 240, 270, 270, 276, 276, 276, 289, 289, 289, 328, 329, 329, 336, 336, 336, 359, 359, 359, 386, 386, 386, 438, 438, 438, 483, 485, 497, 497, 497, 504, 504, 510, 510, 510, 557, 557, 557, 578, 578, 578, 616, 616, 616, 701, 701, 701], "ζ = 1/2*": [44, 44, 47, 47, 51, 71, 82, 86, 95, 95, 125, 133, 133, 163, 179, 179, 205, 231, 232, 232, 251, 258, 266, 271, 272, 277, 277, 292, 314, 314, 324, 327, 340, 340, 363, 363, 382, 383, 388, 388, 415, 431, 431, 453, 461, 477, 482, 499, 499, 500, 511, 511, 513, 531, 543, 543, 584, 588, 588, 593, 608, 617, 617, 706, 712, 712], "ζ = 1": [51, 51, 64, 64, 67, 67, 79, 79, 99, 99, 120, 120, 168, 168, 196, 196, 198, 198, 225, 225, 247, 247, 259, 259, 262, 262, 274, 274, 328, 328, 336, 336, 346, 346, 371, 371, 391, 391, 407, 407, 419, 419, 434, 434, 466, 466, 468, 468, 510, 510, 511, 511, 524, 524, 535, 535, 594, 594, 595, 595, 615, 615, 680, 680, 721, 721]}, "(ζ, ζ, 0)": {"ζ = 0": [0, 0, 0, 39, 39, 39, 74, 74, 97, 97, 97, 121, 121, 121, 221, 228, 228, 228, 240, 240, 240, 270, 270, 276, 276, 276, 289, 289, 289, 328, 329, 329, 336, 336, 336, 359, 359, 359, 386, 386, 386, 438, 438, 438, 483, 485, 497, 497, 497, 504, 504, 510, 510, 510, 557, 557, 557, 578, 578, 578, 616, 616, 616, 701, 701, 701], "ζ = 1/2*": [46, 50, 55, 56, 63, 72, 81, 95, 98, 100, 132, 135, 153, 164, 174, 181, 191, 202, 225, 239, 240, 251, 261, 263, 273, 290, 293, 293, 305, 312, 323, 325, 330, 352, 362, 374, 383, 399, 399, 408, 421, 433, 438, 439, 452, 455, 474, 481, 504, 513, 513, 520, 521, 527, 529, 540, 582, 592, 600, 607, 613, 613, 631, 708, 711, 720], "ζ = 1": [51, 51, 64, 64, 67, 67, 79, 79, 99, 99, 120, 120, 168, 168, 196, 196, 198, 198, 225, 225, 247, 247, 259, 259, 262, 262, 274, 274, 328, 328, 336, 336, 346, 346, 371, 371, 391, 391, 407, 407, 419, 419, 434, 434, 466, 466, 468, 468, 510, 510, 511, 511, 524, 524, 535, 535, 594, 594, 595, 595, 615, 615, 680, 680, 721, 721]}, "(ζ, ζ, ζ)": {"ζ = 0": [0, 0, 0, 39, 39, 39, 74, 74, 97, 97, 97, 121, 121, 121, 221, 228, 228, 228, 240, 240, 240, 270, 270, 276, 276, 276, 289, 289, 289, 328, 329, 329, 336, 336, 336, 359, 359, 359, 386, 386, 386, 438, 438, 438, 483, 485, 497, 497, 497, 504, 504, 510, 510, 510, 557, 557, 557, 578, 578, 578, 616, 616, 616, 701, 701, 701], "ζ = 1/4*": [40, 42, 42, 49, 49, 74, 77, 77, 99, 99, 115, 127, 127, 161, 189, 199, 199, 209, 238, 238, 256, 256, 267, 277, 279, 279, 287, 304, 304, 311, 311, 318, 332, 348, 348, 363, 380, 380, 393, 393, 406, 437, 437, 454, 469, 469, 476, 487, 510, 510, 512, 516, 516, 516, 544, 544, 578, 588, 588, 588, 614, 614, 616, 706, 706, 712], "ζ = 1/2": [41, 56, 56, 59, 59, 79, 79, 99, 100, 100, 133, 133, 133, 168, 189, 189, 192, 204, 223, 223, 245, 245, 248, 289, 289, 290, 290, 294, 298, 299, 315, 315, 326, 359, 359, 371, 390, 390, 417, 417, 429, 433, 433, 440, 440, 457, 462, 494, 508, 512, 512, 520, 520, 531, 531, 533, 578, 598, 598, 609, 609, 615, 641, 710, 710, 716]}}, "density_of_states": {"bin_width_cm-1": 40, "percent_of_modes": [0, 10, 5, 5, 5, 5, 8, 7, 6, 7, 7, 6, 8, 5, 4, 5, 1, 4, 1]}, "mean_frequency_cm-1": 350, "mean_frequency_by_element_cm-1": {"Tl": 100, "Mn": 324, "O": 428}, "debye_temperature_of_the_mean_frequency_K": 671, "widest_gap_cm-1": 0, "zero_point_energy_meV_per_atom": 65.0, "vibrational_free_energy_meV_per_atom": {"50 K": 65, "100 K": 63, "200 K": 53, "298 K": 35, "600 K": -55, "1000 K": -229}, "vibrational_entropy_J_per_K_mol_atoms": {"50 K": 2.1, "100 K": 5.8, "200 K": 13.6, "298 K": 20.5, "600 K": 35.6, "1000 K": 47.7}, "isochoric_heat_capacity_J_per_K_mol_atoms": {"50 K": 3.5, "100 K": 7.7, "200 K": 15.1, "298 K": 19.2, "600 K": 23.2, "1000 K": 24.3}, "isochoric_specific_heat_at_298_K_J_per_g_K": 0.335, "mean_on_site_force_constant_N_per_m": {"Tl": 194, "Mn": 394, "O": 196}, "rms_displacement_along_one_axis_at_298_K_Å": {"Tl": 0.086, "Mn": 0.056, "O": 0.077}, "rms_displacement_along_one_axis_at_0_K_Å": {"Tl": 0.033, "Mn": 0.034, "O": 0.055}}, "ground_state": {"method": "r²SCAN+U", "program": "dft", "energy_above_hull_meV_per_atom": 0, "magnetic_order": "ferromagnetic"}, "notes_on_the_results": {"notes": ["With so small a gap the electrons are smeared by 0.15 eV, as a metal's are, which can put some of them across it.", "The band gap in r²SCAN+U is too small for Born charges, so the LO–TO splitting is left out near Γ, and the top of each band of modes may be too low. So may the highest frequency, and any gap between the bands may be too wide or not be real.", "The zone's boundary is listed only where a wave doubles the cell. The softest mode there has 100% of its kinetic energy on Tl, and moves the atoms mostly across the wavevector. Tl moves furthest.", "The spectrum has no gap wider than 6 cm⁻¹.", "The forces are those of its calculated ferromagnetic order at 0 K.", "The remaining notes are on the crystal's structure and ground state.", "The gap depends on the magnetic order: on the k-points of the final runs in r²SCAN+U, an order with opposed spins at +12.3 meV per Mn has a gap about 0.7 eV wider than the given order's."]}, "run_times": {"this_property": ["r²SCAN+U single point (22 atoms, 6×6×6 k-mesh, spin-polarised): 32 s on 4 vCPUs (AMD EPYC).", "r²SCAN+U single point, 19 runs (spin-polarised): from 51 s (22 atoms, 6×6×6 k-mesh) to 2.4 min (44 atoms, 108 k-points) on 16 vCPUs, summing to 30 min.", "phonopy, phonon spectrum and thermal properties from given force constants (22 atoms): 2 s on 4 vCPUs (AMD EPYC).", "phonopy, phonon density of states from given force constants (22 atoms): 2 s on 4 vCPUs (AMD EPYC).", "phonopy, phonon dispersion from given force constants (22 atoms): 2 s on 4 vCPUs (AMD EPYC).", "Together these used 8.1 vCPU-hours."]}}